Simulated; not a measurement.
{"formula": "YB2C", "space_group": "Pbam", "property": "Seebeck coefficient against doping and temperature", "of": {"carriers": "electrons"}, "method": {"name": "Boltzmann equation at a constant relaxation time, on HSE06's bands with spin–orbit coupling, as our own script fitted them to its levels and r²SCAN's", "program": "The DFT code and BoltzTraP2 26.3.1", "known_error": "In our tests on five undoped semimetals at 300 K, it had the wrong sign in two, and missed the measured coefficients by 8 to 79 μV/K, while it gave another, Fe₂VAl, a false gap of about 1 eV. In later tests with the DFT code on ScAs and WSi₂, whose bands overlap by over 1 eV, it had the right signs, and missed their small coefficients by up to 7 μV/K. Our only test on a doped crystal whose bands overlap by over 0.1 eV in r²SCAN was Cu₃SbSe₄, which is really a semiconductor, and there it missed measured coefficients by up to 370 μV/K."}, "notes": ["Each mass is that of one parabolic band with as many electrons and the same conductivity or Seebeck coefficient. Those are of the electrons alone, and count the undoped crystal's own among them.", "The values without an axis are for grains of all orientations side by side.", "While one sign of carrier conducts, the coefficient depends on how the relaxation time changes with energy, and not on its length. The second set of values has scattering in proportion to the density of states, which in doped crystals missed measurements by more, nearly always falling short, and sometimes had the wrong sign. Among undoped semimetals it had the measured sign in CoSi, NbP, NbAs, TaAs and ScAs, but on r²SCAN's bands not in Fe₂VAl.", "Doping only moves the Fermi level in the static crystal's bands, which is crude at 10²¹ per cm³. Phonon drag and polarons are left out, and whether the crystal can be so doped or so heated isn't calculated."], "caution": "Some of these results are doubtful; see the notes after them.", "structure": {"cell": {"a": 6.728, "b": 6.84, "c": 3.74}, "sites": [["Y", "4g", 0.1877, 0.1931, 0], ["B", "4h", 0.0971, 0.9056, 0.5], ["B", "4h", 0.152, 0.4672, 0.5], ["C", "4h", 0.0418, 0.6773, 0.5]], "relaxed_in": "r²SCAN", "starting_structure": "a calculated one from the Materials Cloud three-dimensional crystals database, as copied in the data set Massive Atomic Diversity"}, "values": {"seebeck_coefficient_microvolt_per_K": null}, "ground_state": {"method": "r²SCAN", "program": "dft", "energy_above_hull_meV_per_atom": 0, "magnetic_order": "none"}, "notes_on_the_results": {"notes": ["The interpolation misses further points by about 21 meV, which is more than our check allows. So the figures are only a guide, and aren't counted as this crystal's values.", "The bands are r²SCAN's, corrected by a fit to HSE06's own levels at 54 k-points. Near the edges the fit misses a point that is left out of it by about 7 meV, on average.", "The bands have an overlap of 1.58 eV, against an overlap of 1.36 eV in r²SCAN with spin–orbit coupling. A narrow gap or an overlap can change much with the method, and these results with it.", "Within 0.3 eV of their bottom, the conduction bands have minima at a point near k = (0, 0.27, 0.5) (2 valleys). Here k is in the reciprocal axes of the conventional cell. Valleys with a barrier of under 15 meV between them count as one.", "BoltzTraP2 interpolated the bands from 813 k-points that symmetry leaves distinct, and misses further points in and around the overlap by about 21 meV.", "If the real crystal has a gap, even HSE06 may leave it too narrow or closed, since the structure was relaxed without one, which can move the bonds that set it.", "The undoped crystal's own electrons and holes change the coefficient by 10 μV/K or more up to 10²¹ per cm³ at 300 K, up to 10²¹ at 600 K and up to 10²¹ at 900 K, and the second set's often at heavier doping and lower temperature too. Those values, of which some even have their sign reversed, hang on the overlap, and on giving electrons and holes the same relaxation time.", "The undoped values hang on the overlap, and the coefficient above all on the assumption that electrons and holes have the same relaxation time.", "The highest power factor is sought among the dopings of 10¹⁷ to 10²¹ per cm³ that give the coefficient the carriers' own sign, and leave the Fermi level within 0.5 eV of the overlap. At 900 K it is still rising at one of those limits. At 300 and 600 K there is no such doping. At 900 K its coefficient is under 100 μV/K in size, so the carriers' own conduction of heat would leave a poor thermoelectric."]}, "run_times": {"this_property": ["r²SCAN+SOC single point with band energies, 11 runs (16 atoms, 300 k-points): from 14 s (bands at 15 k-points) to 36 s (bands at 135 k-points) on 16 vCPUs (AMD EPYC), summing to 5.0 min.", "Gaussian-process model of a hybrid's correction to the bands, 4 runs: 1 s each on 4 vCPUs (Intel Xeon), summing to 4 s.", "HSE06+SOC single point with band energies, 3 runs (16 atoms, 45 k-points, light settings): from 71 s (bands at 12 k-points) to 80 s (bands at 18 k-points) on 16 vCPUs (AMD EPYC), summing to 3.7 min.", "BoltzTraP2, band interpolation and Boltzmann transport (16 atoms, 11 bands, 813 irreducible k-points): 25 s on 4 vCPUs (Intel Xeon).", "BoltzTraP2, band interpolation and search for valleys (16 atoms, 11 bands, 813 irreducible k-points): 20 s on 4 vCPUs (Intel Xeon).", "Together these used 2.4 vCPU-hours."]}}